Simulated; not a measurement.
{"formula": "TaB2", "space_group": "P6/mmm", "property": "relaxed structure and ground state", "method": {"name": "AM05", "program": "VASP 6.6.1", "in_general": "The crystal is relaxed with density functional theory in VASP, a plane-wave PAW code, using AM05, a GGA functional, with spin. DFT starts from a learned potential's guess (PET-MAD or PET-OMat) where that lies near the starting structure, and from the starting structure too where the guess goes far. A few collinear magnetic orders are tried wherever a moment survives, and the relaxation keeps the starting symmetry unless such an order lowers it. All this is at 0 K, for perfectly ordered crystals, without zero-point energy, spin–orbit coupling, a Hubbard U or long-range dispersion forces. VASP gives the energies, forces and stresses, and our own optimiser moves the atoms and the cell, with the stress corrected for the finite cutoff."}, "values": {"volume_Å3_per_atom": 8.99, "density_g_per_cm3": 12.47, "formation_energy_eV_per_atom": -0.738, "band_gap_eV": 0.0, "magnetic_order": "none"}, "structure": {"cell": {"a": 3.086, "c": 3.27}, "sites": [["Ta", "1a", 0, 0, 0], ["B", "2d", "1/3", "2/3", 0.5]], "relaxed_in": "AM05", "starting_structure": "a measured one from the Crystallography Open Database", "before_relaxation": {"space_group": "P6/mmm", "cell": {"a": 3.098, "c": 3.24}, "sites": [["Ta", "1a", 0, 0, 0], ["B", "2d", "1/3", "2/3", 0.5]]}}, "measured": ["Measured at an unlisted temperature: a = 3.098 Å and c = 3.240 Å (Rieger et al., Monatshefte für Chemie - Chemical Monthly, 1965; COD 1510838). The relaxed volume is 0.1% larger."], "notes_on_the_results": {"notes": ["Relaxed TaB₂: space group P6/mmm, 3 atoms in the primitive cell, 8.99 Å³ per atom, 12.47 g/cm³", "Neighbours: Ta has 12 B at 2.42 Å and 8 Ta (6 at 3.09 and 2 at 3.27 Å). B has 3 B at 1.78 Å and 6 Ta at 2.42 Å.", "Formation energy: −0.738 eV per atom, from bcc Ta (space group Im-3m) and α-rhombohedral B (space group R-3m).", "Magnetism: no moments. No lower state came from starting with parallel spins.", "Band gap (AM05): none, so it is a metal. The density of states at the Fermi level, averaged over about 0.1 eV, is 0.31 per eV per atom."]}, "run_times": {"this_calculation": ["VASP, AM05 single point, 3 runs (3 atoms, light settings): from 10 s (10×10×10 k-mesh) to 14 s (10×10×10 k-mesh, spin-polarised) on 16 vCPUs (AMD EPYC), summing to 36 s.", "The learned potential PET-OMat, finite-difference Hessian to precondition DFT's relaxation, 2 runs (3 atoms): 10 to 13 s each on 4 vCPUs (AMD EPYC).", "VASP, AM05 relaxation, 2 runs (3 atoms, 3 steps): 18 s (900 k-points) and 36 s (4,624 k-points) on 16 vCPUs (AMD EPYC).", "VASP, AM05 single point with band energies (3 atoms, 2,028 k-points, bands at 317 k-points): 21 s on 16 vCPUs (AMD EPYC).", "Together these used 31 vCPU-minutes."]}}